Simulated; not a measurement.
{"formula": "NpSe2I2", "space_group": "C2/m", "property": "magnetic ordering temperature, exchange couplings and magnons", "method": {"name": "r²SCAN+rVV10 fit to collinear orders' energies, with a classical Monte Carlo", "program": "The DFT code and UppASD 6.0.2", "known_error": "Our tests had too few crystals with such spins to give its error."}, "notes": ["These values belong to the calculated collinear order, which may well not be the real one, and another order would have others.", "The couplings are from the energies of collinear orders, with the relaxed crystal held. 14 runs were made, in cells of up to 20 atoms. The k-meshes have 30 to 60 points. The order's distortion, which is averaged out of the structure, is left out of these runs too. It lowers the calculated order, so the model can understate that order's stability and its ordering temperature.", "The Curie–Weiss temperature is much rougher than an ordering temperature, and can have the wrong sign where couplings compete.", "With the same couplings, quantum spins S would have mean-field and Curie–Weiss temperatures (S + 1)/S times as large as these classical ones.", "The remaining notes are on the crystal's structure and ground state.", "A partly filled 5f shell has several states in r²SCAN, and a calculation can end in one that is up to 0.1 eV per atom above the lowest, with another gap and another ranking of the magnetic orders.", "The ground state's moments on neptunium are the spins alone, without the orbital moments that spin–orbit coupling brings. The real moments on neptunium, and their order, may be quite different, or they may vanish.", "r²SCAN puts the filled 5f levels of neptunium too high and the empty ones too low, so the real gap may be much wider than r²SCAN's, as it was by 1.5 to 2 eV in our tests of three dioxides.", "r²SCAN+rVV10 can choose the wrong magnetic order, or give one to a crystal that really has none."], "caution": "Some of these results are doubtful; see the notes after them.", "values": {"neel_temperature_K": null}, "structure": {"cell": {"a": 7.54, "b": 13.553, "c": 7.564, "beta": 111.61}, "sites": [["Np", "4g", 0, 0.1423, 0], ["Se", "4i", 0.1164, 0, 0.3099], ["Se", "4i", 0.3097, 0, 0.132], ["I", "8j", 0.2428, 0.1932, 0.7496]], "relaxed_in": "r²SCAN+rVV10", "starting_structure": "a calculated one from the Alexandria database"}, "ground_state": {"method": "r²SCAN+rVV10", "program": "dft", "energy_above_hull_meV_per_atom": 16, "magnetic_order": "antiferromagnetic"}, "notes_on_the_results": {"notes": ["The fit is too poor for any of the figures below to be given as a value. Such a misfit comes from couplings of more than two spins, from orbitals that are filled differently in different orders, or from longer couplings than could be fitted.", "They are fitted to E = −Σ J e·e over pairs of unit vectors, so a positive J favours parallel spins. There are 6 couplings, out to 7.8 Å, which take in those of longer bonds. Of the couplings, 4 are too small to tell from none, and taken as none. The fit misses the energies by 38 meV per spin, where those energies span 200 meV per spin. The spins are Np 3.0 μB, by the orders' net moments. Spin–orbit coupling is left out, and the functional describes the f moments of Np badly, so what follows may be far from the truth.", "The chief couplings in meV, each with the first atom's number of such neighbours and how their spins lie: Np–Np −57.7 (1 at 3.86 Å, opposed), +40.8 (2 at 4.77 Å, half opposed).", "All of one atom's couplings add up to: Np +57.7 meV. In such a sum each counts as positive where it favours this order. In the model, parallel spins lie 17 meV per spin above this order, with the structure held.", "Cooled in UppASD, the model ends in a spiral or canted state, 41 meV per spin below this order. That gain is 58.6% of the cooled state's energy. In that state the Np–Np pairs at 4.77 Å that are opposed in this order have a mean cosine of +1.00. The gain is under twice what the fit misses its own energies by, so it doesn't show which state is really lower.", "In a classical Monte Carlo (UppASD) the cooled state orders at 183 K, against 539 K in mean field. That state isn't the collinear order that was calculated. In one direction its order has next to no stiffness, since its layers or chains are hardly coupled or since couplings cancel, and a lone layer or chain of such spins never quite orders. So the Monte Carlo's figure is only an estimate: the temperature at which the order spreads across the finite sample that was simulated, or across one of its layers. Whether and where the real crystal orders would depend on its anisotropy and on quantum fluctuations, which are left out. The Curie–Weiss temperature is +92 K for these classical spins.", "The remaining notes are on the crystal's structure and ground state.", "Another structure of this formula, one from Alexandria in space group P-1, lies 6 meV per atom below the crystal.", "In its magnetic order, a distortion strains the crystal by up to 0.3% and shifts atoms by up to 0.04 Å, which is averaged out in the structure that is given.", "The ground state's band edges weren't searched for again with spin–orbit coupling, so its gap with that may be too wide."]}, "run_times": {"this_property": ["r²SCAN+rVV10 single point, 14 runs (spin-polarised): from 76 s (20 atoms, 30 k-points) to 17 min (20 atoms, 32 k-points) on 16 vCPUs, summing to 51 min.", "UppASD, classical Heisenberg Monte Carlo temperature scan with the model's ground state (4 spins and 6 couplings per cell, supercells of some thousands of spins): 2.7 min on 16 vCPUs (AMD EPYC).", "Together these used 14 vCPU-hours."]}}